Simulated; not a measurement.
{"formula": "Ba3Sn2O7", "space_group": "I4/mmm", "property": "spin–orbit splittings at the band edges", "method": {"name": "r²SCAN with spin–orbit coupling", "program": "dft", "known_error": "In our tests on 11 semiconductors with no atom heavier than tellurium, r²SCAN's split-off energies were typically 5% under the measured ones (in Carrier and Wei, arXiv:cond-mat/0403409), while its gaps are usually too narrow, and its spin splittings have had only one test against measurement (Sakano et al., arXiv:1205.3005)."}, "notes": ["The bands, and so the gap, were made self-consistent with spin–orbit coupling, with no atom moved.", "The crystal has an inversion, which with time reversal keeps every level twofold, so no band's spins are split.", "Coordinates of k are in the reciprocal axes of the conventional cell.", "The remaining notes are on the crystal's structure and ground state.", "The gap in r²SCAN is typically 20 to 30% too narrow, by our tests."], "structure": {"cell": {"a": 4.148, "c": 21.563}, "sites": [["Ba", "2a", 0, 0, 0], ["Ba", "4e", 0, 0, 0.1853], ["Sn", "4e", 0, 0, 0.4038], ["O", "2b", 0, 0, 0.5], ["O", "4e", 0, 0, 0.3083], ["O", "8g", 0, 0.5, 0.0952]], "relaxed_in": "r²SCAN", "starting_structure": "a calculated one from the Open Quantum Materials Database"}, "values": {"r²SCAN_gap_without_the_coupling_eV": 2.62, "r²SCAN_gap_with_the_coupling_eV": 2.62, "valence_top_at": "zone-boundary point k = (0.5, 0.5, 0)", "conduction_bottom_at": "Γ", "valence_spin_splitting_meV": 0, "valence_spin_splitting_coefficient_α_eV_Å": 0, "conduction_spin_splitting_meV": 0, "conduction_spin_splitting_coefficient_α_eV_Å": 0}, "ground_state": {"method": "r²SCAN", "program": "dft", "energy_above_hull_meV_per_atom": 0, "magnetic_order": "none"}, "notes_on_the_results": {"notes": ["Without the coupling, neither edge is a threefold level that lies clear of the other bands, so no split-off energy is given."]}, "run_times": {"this_property": ["r²SCAN+SOC single point with band energies (12 atoms, 64 k-points, with a search for the band edges): 2.1 min on 16 vCPUs (Intel Xeon)."]}}